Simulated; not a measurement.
{"material": "amorphous Ga₉Se₉₁", "nominal_atomic_percent": {"Ga": 9.0, "Se": 91.0}, "how_its_cells_were_made": "A learned potential (a NEP) cooled 6 melts of about 100 atoms (starting temperature 1200 K) at 0.7 K/ps, under 0.3 GPa, and another, PET-MAD, annealed them. VASP, in r²SCAN+rVV10 without spin, then relaxed each glass's atoms and volume at 0 K. The melts were cooled under a load, which was chosen to bring six trial glasses near their measured densities. So fast a quench leaves more disorder than a real glass has, and the composition may really crystallise or unmix.", "cell": "Number 4 of 5. One cell's values scatter about the glass's.", "atoms_in_the_cell": {"Ga": 10, "Se": 93}, "structure": {"method": "A learned potential's quench, last relaxed in r²SCAN+rVV10 by our DFT code.", "cubic_cell_side_angstrom": 14.613, "positions_angstrom": {"Ga": [[13.48, 13.79, 5.6], [11.91, 0.99, 8.67], [14.54, 12.65, 2.32], [3.33, 13.41, 1.71], [1.75, 1.03, 4.14], [2.05, 12.24, 5.41], [10.87, 12.29, 3.0], [10.59, 1.31, 5.17], [14.06, 2.97, 6.09], [11.31, 4.15, 6.65]], "Se": [[8.16, 11.32, 7.78], [3.93, 3.25, 13.6], [4.85, 2.27, 4.56], [11.64, 7.87, 12.05], [5.98, 2.81, 6.62], [4.63, 9.2, 2.93], [5.41, 1.4, 14.11], [4.42, 11.19, 8.12], [12.84, 11.04, 2.6], [8.23, 7.44, 11.91], [6.26, 0.41, 10.48], [4.3, 2.72, 8.27], [3.11, 1.12, 2.19], [8.38, 5.18, 4.87], [12.09, 3.1, 4.52], [14.17, 0.16, 3.47], [6.68, 8.52, 6.03], [4.31, 0.55, 9.16], [6.15, 3.58, 3.07], [5.15, 14.42, 12.46], [13.97, 0.86, 7.31], [11.86, 14.4, 0.21], [0.78, 13.42, 9.49], [5.64, 14.08, 4.31], [13.29, 13.08, 10.59], [11.38, 7.68, 1.62], [0.04, 7.62, 9.8], [0.15, 13.06, 14.53], [7.08, 7.57, 9.88], [11.09, 13.57, 5.2], [2.52, 5.52, 8.06], [12.78, 5.89, 1.83], [12.56, 8.43, 7.11], [9.92, 6.06, 6.39], [6.71, 10.93, 10.78], [8.63, 2.44, 14.38], [5.27, 4.94, 14.51], [2.8, 10.24, 9.58], [5.66, 12.71, 1.5], [9.92, 13.45, 1.12], [6.23, 5.31, 9.69], [14.44, 11.7, 6.05], [1.63, 1.3, 12.4], [3.08, 7.68, 7.42], [10.1, 2.08, 7.43], [8.94, 0.86, 12.62], [12.0, 2.15, 10.77], [10.79, 3.3, 14.52], [5.27, 10.55, 12.6], [2.2, 12.14, 10.83], [1.82, 6.77, 1.84], [11.94, 1.83, 1.37], [0.23, 6.32, 5.14], [6.94, 4.36, 11.7], [2.44, 13.05, 14.1], [0.7, 2.36, 10.49], [4.61, 5.13, 2.15], [9.62, 2.19, 10.84], [8.37, 12.12, 12.0], [13.76, 5.4, 14.25], [10.2, 10.5, 7.04], [5.49, 10.39, 1.12], [11.0, 9.7, 13.32], [9.17, 6.74, 1.33], [5.37, 6.91, 7.03], [13.39, 4.59, 7.7], [13.96, 8.48, 11.83], [0.79, 4.62, 11.1], [2.96, 5.2, 10.39], [11.65, 13.2, 8.93], [2.63, 8.11, 12.62], [7.72, 14.41, 3.17], [8.97, 10.88, 3.48], [2.09, 11.74, 2.95], [4.92, 8.24, 13.03], [9.12, 5.26, 11.68], [13.19, 7.98, 4.9], [8.52, 1.8, 4.06], [3.74, 10.61, 5.96], [1.43, 3.28, 4.88], [10.49, 11.3, 11.62], [8.13, 13.68, 7.31], [0.44, 8.44, 0.95], [0.65, 3.84, 0.45], [14.44, 9.38, 8.2], [9.88, 9.34, 4.95], [0.01, 1.74, 14.03], [1.81, 9.72, 14.16], [6.39, 7.89, 3.77], [2.74, 14.44, 5.99], [5.92, 13.96, 6.67], [9.33, 4.86, 2.68], [2.08, 7.34, 4.11]]}}, "density": {"method": "The volume that VASP's r²SCAN+rVV10 gave after the learned potential's quench.", "known_error": "It was about 4% under the measured density in 32 chalcogenide glasses and films.", "g_per_cm3": 4.28}, "thermal_conductivity": {"method": "Calculated by the harmonic theory of Allen and Feldman, in r²SCAN+rVV10 without spin, by our plane-wave PAW DFT code. That relaxed the cell's atoms again at its volume, to 0.003 eV/Å, and found its force constants by perturbation theory, at 420 eV and Γ. They were interpolated to 4×4×4 wavevectors. The long-ranged forces of the Born charges are left out in this cell, where the filled and empty levels at that k-point, which may be a defect's, lie within 0.5 eV, and the levels there are smeared by 0.05 eV. A mode's diffusivity sums its couplings to the others by the heat flux, and we gave that sum's delta function a Gaussian's standard deviation of 0.34 meV, which is four spacings of the lower half of the modes. The modes have Bose–Einstein statistics, and the structure is frozen at every temperature. Anharmonicity, the long free paths of sound waves, any electrons' heat and a film's interfaces are left out.", "known_error": "It usually reads low, and it failed its check on changes. For about 35 chalcogenide glasses and films at room temperature, it gave a median of about 0.75 of the measured value, and 0.6 to 1.15 for eight in ten. Most bulk selenides read about 0.7, as did Ge₂Sb₂Te₅, the best-measured film, while one laboratory's films and two Te-rich glasses mostly read high. It followed the changes among bulk Ge–Ga–Se glasses, but among like tellurides it did worse than assuming none. Other temperatures are unchecked, and many such glasses soften or crystallise below 600 K.", "at_300_k_w_per_m_k": 0.136, "along_x_y_and_z_at_300_k_w_per_m_k": [0.146, 0.115, 0.146], "by_temperature_w_per_m_k": {"100 K": 0.124, "150 K": 0.131, "200 K": 0.133, "250 K": 0.135, "300 K": 0.136, "400 K": 0.137, "500 K": 0.137, "600 K": 0.137}}, "notes_on_the_results": {"remarks": ["One melt gave no relaxation. The relaxation stalled."]}, "run_times": ["r²SCAN+rVV10 relaxation, perturbation theory and Allen–Feldman sums in our DFT code (103 atoms): 4,388 s on 16 vCPUs (AMD EPYC)."]}